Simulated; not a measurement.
{"formula": "Sr3GeO", "space_group": "Pnma", "property": "surface energy and band edges", "of": {"face": "(0 0 1)", "termination": "2 Sr, with Sr at 1.18 Å beneath it as cut"}, "method": {"name": "r²SCAN+rVV10 on a slab", "program": "dft"}, "notes": ["The cut breaks 8.4 Sr–Ge (3.18 to 3.46 Å) and 5.6 Sr–O (2.55 Å) bonds per nm², besides 2.8 Sr–Ge (3.94 Å) contacts, for the two new faces together.", "The slab is bare and stoichiometric. A learned potential (PET-OMat) chose its cut and starting positions, from which r²SCAN+rVV10 relaxed it."], "caution": "Some of these results are doubtful; see the notes after them.", "structure": {"cell": {"a": 7.109, "b": 10.06, "c": 7.109}, "sites": [["Sr", "4c", 0.0073, 0.25, 0.0575], ["Sr", "8d", 0.2234, 0.0297, 0.7231], ["Ge", "4c", 0.4805, 0.25, -0.0046], ["O", "4a", 0, 0, 0]], "relaxed_in": "r²SCAN+rVV10", "starting_structure": "a measured one from the Crystallography Open Database", "slab": {"atoms": 40, "thickness_A": 14.2, "surface_cell": {"a": 7.11, "b": 10.06, "gamma": 90.0}}}, "values": {"surface_energy_J_per_m2": null, "ionisation_energy_eV": null, "electron_affinity_eV": null}, "ground_state": {"method": "r²SCAN+rVV10", "program": "dft", "energy_above_hull_meV_per_atom": 0, "magnetic_order": "none"}, "notes_on_the_results": {"notes": ["More than 3.5 Å below the face, neighbouring atoms move 0.5 Å against each other as the slab relaxes, so it may no longer be a piece of this crystal. So its figures are unreliable, and none is given as a value.", "The remaining notes are on the crystal's structure and ground state.", "At its size, the gap in r²SCAN+rVV10 is typically 20 to 40% too narrow, by our tests, and can be under half the real one."], "on_the_method": {"known_error": "None applies, since it gives no value."}}, "run_times": {"this_property": ["The learned potential PET-OMat, first guess at the structure, which DFT may not use (20 atoms): 12 s on 4 vCPUs (Intel Xeon).", "The learned potential PET-OMat, screening and relaxations of candidate slabs, 4 runs (at most 128 atoms): from 53 s (1 face) to 7.7 min (12 faces) on 16 vCPUs, summing to 11 min.", "r²SCAN+rVV10 relaxation in a fixed cell, 6 runs (cell with vacuum): from 3.6 min (40 atoms, 18 k-points, 2 steps) to 35 min (60 atoms, 18 k-points, 8 steps) on 16 vCPUs, summing to 80 min.", "r²SCAN+rVV10 single point, 14 runs: from 9 s (20 atoms, 60 k-points) to 6.1 min (60 atoms, 40 k-points, cell with vacuum) on 16 vCPUs, summing to 27 min.", "r²SCAN+rVV10 single point with band energies, 2 runs (60 atoms, bands at 14 k-points, cell with vacuum): 7.8 min (12 k-points) and 11 min (40 k-points) on 16 vCPUs (AMD EPYC).", "r²SCAN+rVV10 single point with band energies (20 atoms, 32 k-points, bands at 1 k-point): 23 s on 4 vCPUs (AMD EPYC).", "HSE06 single point (20 atoms, 32 k-points): 99 s on 32 vCPUs (Intel Xeon).", "HSE06 single point, 2 runs (40 atoms, 6 k-points, cell with vacuum): 19 to 74 min each on 16 vCPUs.", "Together these used 62 vCPU-hours.", "These runs were for 4 cuts of its faces together."]}}